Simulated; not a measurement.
{"material": "ZrO2 with Ta on 6.25% of the cation sites and N on 3.12% of the anion sites, stress-free", "wanted": "its permittivity, stiffness and piezoelectric constants", "series": ["Fluorite oxides with 2 Ta on cation sites and 2 N on anion sites, in a cell of 32 formula units, stress-free: the host changes", "ZrO2 with 2 X on cation sites and 2 N on anion sites, in a cell of 32 formula units, stress-free: the element X changes", "ZrO2 with n Ta on cation sites and n N on anion sites, in a cell of 32 formula units, stress-free: the number n changes"], "method": "Plane-wave PAW DFT in our DFT code, at 0 K, in a neutral periodic cell of 32 formula units, Zr30Ta2O62N2, with a smooth cutoff centred at 570 eV (510 in HSE06). Structures were searched with the learned potential PET-MAD, and relaxed on the forces of r²SCAN+rVV10. The cations are in one fixed quasi-random arrangement. Vacancies and guest anions are on the lowest sites that a search of each stress-free phase found. The search for the tetragonal phase leans against forms in which Hf and Zr lose their eighth bond, so such a form can lie lower. The cell's edges are relaxed and its angles held, but for the monoclinic one. Values in r²SCAN, PBEsol, LDA and HSE06 are each relaxed again in that functional, on its own lattice. Gaps are between the last filled and the first empty level on four k-points that include Γ, after a search for lower electronic states. Optical permittivities and Born charges are by perturbation theory, on k-points that our DFT code refines. The ions' harmonic response, the stiffness and the Berry phases are by finite differences on the k-point (¼, ¼, ¼), and in HSE06 on those four points.", "definitions": "Permittivities are relative and at fixed strain, stiffnesses are at fixed field, and piezoelectric constants are the proper ones. All are those of one domain, with no part from moving walls, hopping defects or a change of phase. Axes 1, 2 and 3 are x, y and z, which lie along or near each cell's a, b and c. In the polar phase a is the long axis, and c points along the polarisation as counted from the fluorite structure. The tetragonal phase has a cell like the fluorite's, and its fourfold axis is that of its largest shift, which is usually a. d33f is along c, with the plane across it clamped. A mean is a third of the trace. The effective polar frequency is that at which one vibration with all the Born charges' strength would give the ions' part of the permittivity. The shifts are means along axis 3, for a field or a strain along it, and linearity is tested only there. Coordinations are Hoppe's effective ones.", "known_errors": ["Mean errors of r²SCAN+rVV10 against measurements at room temperature, with marks that were set beforehand: monoclinic and polar fluorites' static permittivity, 17% on 4 values (mark 25%); bulk yttria-stabilised zirconia's static permittivity, 21% on 4 values (mark 20%) and 44% on 1 change with doping, which misses; doped tetragonal and cubic films' static permittivity, 41% on 6 values (mark 25%), which misses; yttria-stabilised zirconia's optical permittivity, 9% on 1 value (mark 10%).", "For HfO2 and its alloys alone, the sizes were off by these amounts: static permittivity −31 to +145% (8 values).", "For ZrO2 and its alloys alone, the sizes were off by these amounts: static permittivity −11 to +27% (6 values); optical permittivity +9% (1 value).", "Laboratories differ by up to about half on these permittivities. Stiffnesses, piezoelectric constants, strained films and uncompensated vacancies weren't checked against measurements.", "Against denser k-meshes, in one or two doped cells, the semilocal permittivities, stiffnesses and e33 moved by 0.2% at most, and the shears' e by under 2%, but the one k-point splits tetragonal HfO2's two equal principal values by up to 6%.", "In 16 polar cells VASP, along our DFT code's patterns of shifts, differed on average by 2.9% in the ions' part of ε33, 3.7% in e33 and 0.6% in C33.", "In 3 doped hafnias, the standard deviation between two or three quasi-random arrangements was 0 to 2% in the monoclinic phase's mean static permittivity, 1 to 5% in the polar one's, 18 to 39% in the tetragonal one's and 7 to 43% in e33.", "In 5 doped zirconias, the standard deviation between two or three quasi-random arrangements was 0 to 1% in the monoclinic phase's mean static permittivity, 1 to 10% in the polar one's, 2 to 7% in the tetragonal one's and 3 to 32% in e33."], "phases": {"polar orthorhombic (Pca2₁)": {"mean_static_permittivity": {"r²SCAN+rVV10": 25.8, "r²SCAN": 26.8, "PBEsol": 27.1, "LDA": 25.2, "HSE06": 25.6}, "static_permittivity_11_22_33": {"r²SCAN+rVV10": [21.7, 27.5, 28.4], "r²SCAN": [22.0, 28.8, 29.5], "PBEsol": [22.9, 29.5, 28.9], "LDA": [21.7, 27.4, 26.7], "HSE06": [21.2, 27.4, 28.3]}, "mean_optical_permittivity": {"r²SCAN+rVV10": 5.22, "r²SCAN": 5.19, "PBEsol": 5.7, "LDA": 5.69, "HSE06": 4.83}, "e33_C_per_m2": {"r²SCAN+rVV10": -1.63, "r²SCAN": -1.5, "PBEsol": -1.5, "LDA": -1.68, "HSE06": -1.43}, "e31_C_per_m2": {"r²SCAN+rVV10": -1.95, "r²SCAN": -2.31, "PBEsol": -1.78, "LDA": -1.36, "HSE06": -2.36}, "e32_C_per_m2": {"r²SCAN+rVV10": -2.01, "r²SCAN": -2.05, "PBEsol": -1.87, "LDA": -1.75, "HSE06": -1.94}, "e15_C_per_m2": {"r²SCAN+rVV10": -0.33, "r²SCAN": -0.39, "PBEsol": -0.33, "LDA": -0.24, "HSE06": -0.41}, "e24_C_per_m2": {"r²SCAN+rVV10": 0.78, "r²SCAN": 0.79, "PBEsol": 0.82, "LDA": 0.82, "HSE06": 0.69}, "d33_pm_per_V": {"r²SCAN+rVV10": -2.2, "r²SCAN": -1.6, "PBEsol": -2.1, "LDA": -2.9, "HSE06": -1.4}, "d31_pm_per_V": {"r²SCAN+rVV10": -3.4, "r²SCAN": -5.1, "PBEsol": -3.0, "LDA": -1.2, "HSE06": -5.5}, "d32_pm_per_V": {"r²SCAN+rVV10": -3.2, "r²SCAN": -3.1, "PBEsol": -3.1, "LDA": -2.9, "HSE06": -2.6}, "d15_pm_per_V": {"r²SCAN+rVV10": -3.7, "r²SCAN": -4.8, "PBEsol": -3.9, "LDA": -2.6, "HSE06": -5.0}, "d24_pm_per_V": {"r²SCAN+rVV10": 8.9, "r²SCAN": 9.2, "PBEsol": 10.1, "LDA": 9.4, "HSE06": 7.7}, "d33f_pm_per_V": {"r²SCAN+rVV10": -4.22, "r²SCAN": -3.87, "PBEsol": -4.02, "LDA": -4.38, "HSE06": -3.53}, "C11_C22_C33_GPa": {"r²SCAN+rVV10": [373, 392, 386], "r²SCAN": [346, 390, 389], "PBEsol": [365, 379, 373], "LDA": [405, 399, 385], "HSE06": [345, 406, 405]}, "C23_C13_C12_GPa": {"r²SCAN+rVV10": [129, 109, 142], "r²SCAN": [128, 99, 129], "PBEsol": [128, 112, 143], "LDA": [137, 129, 165], "HSE06": [132, 97, 129]}, "C44_C55_C66_GPa": {"r²SCAN+rVV10": [88, 89, 125], "r²SCAN": [86, 82, 119], "PBEsol": [82, 84, 120], "LDA": [87, 93, 130], "HSE06": [90, 82, 120]}, "Hill_bulk_and_shear_moduli_GPa": {"r²SCAN+rVV10": [212, 110], "r²SCAN": [204, 107], "PBEsol": [209, 104], "LDA": [227, 111], "HSE06": [207, 109]}, "gap_eV": {"r²SCAN+rVV10": 3.83, "r²SCAN": 3.86, "PBEsol": 3.38, "LDA": 3.37, "HSE06": 4.89}, "lattice_constants_A": {"r²SCAN+rVV10": [5.266, 5.05, 5.079], "r²SCAN": [5.282, 5.061, 5.093], "PBEsol": [5.252, 5.04, 5.067], "LDA": [5.208, 5.005, 5.028], "HSE06": [5.265, 5.046, 5.078]}, "what_explains_them_in_r²SCAN+rVV10": {"volume_per_cation_site_A3": 33.76, "density_g_per_cm3": 6.33, "by_element": {"Ta": {"coordination": 6.4, "bond_A": 2.057, "bader_charge_e": 2.95, "mean_born_charge_e": 6.22, "shift_against_O_pm_per_MV_per_cm": 1.04, "shift_against_O_pm_per_percent_of_strain": -1.23}, "Zr": {"coordination": 6.7, "bond_A": 2.147, "bader_charge_e": 2.68, "mean_born_charge_e": 5.39, "shift_against_O_pm_per_MV_per_cm": 0.93, "shift_against_O_pm_per_percent_of_strain": -1.18}, "O": {"coordination": 3.4, "bond_A": 2.14, "bader_charge_e": -1.34, "mean_born_charge_e": -2.7}, "N": {"coordination": 3.5, "bond_A": 2.107, "bader_charge_e": -1.63, "mean_born_charge_e": -3.3, "shift_against_O_pm_per_MV_per_cm": 0.44, "shift_against_O_pm_per_percent_of_strain": -0.63}}, "largest_shear_stress_that_the_held_shape_leaves_GPa": 0.3, "anions'_mean_polar_shift_A": 0.284, "vacancies'_and_guest_anions'_sites": [{"what": "N", "bonded_sites": ["Ta", "Zr", "Zr", "Zr"], "nearest_dopant_A": 2.2}, {"what": "N", "bonded_sites": ["Ta", "Zr", "Zr", "Zr"], "nearest_dopant_A": 2.2}], "effective_polar_frequency_per_cm": 306, "ions'_part_of_the_permittivity_33": {"linear": 23.2, "between fields of ±1 MV/cm": 23.2}, "with_the_ions_clamped": {"e33_C_per_m2": 0.66, "C33_GPa": 432}, "ions'_part_of_e33_C_per_m2": {"linear": -2.28, "between strains of ±0.5%": -2.29}}}, "tetragonal (P4₂/nmc)": {"mean_static_permittivity": {"r²SCAN+rVV10": 50.6, "r²SCAN": 52.2, "PBEsol": 67.1, "LDA": 44.5, "HSE06": 49.1}, "static_permittivity's_principal_values": {"r²SCAN+rVV10": [19.3, 60.4, 72.0], "r²SCAN": [19.1, 65.6, 71.8], "PBEsol": [20.9, 66.6, 113.7], "LDA": [21.3, 53.3, 58.9], "HSE06": [19.4, 60.8, 67.1]}, "mean_optical_permittivity": {"r²SCAN+rVV10": 5.22, "r²SCAN": 5.19, "PBEsol": 5.72, "LDA": 5.75, "HSE06": 4.84}, "Hill_bulk_and_shear_moduli_GPa": {"r²SCAN+rVV10": [165, 62]}, "gap_eV": {"r²SCAN+rVV10": 4.12, "r²SCAN": 4.16, "PBEsol": 3.59, "LDA": 3.53, "HSE06": 5.22}, "lattice_constants_A": {"r²SCAN+rVV10": [5.213, 5.08, 5.081], "r²SCAN": [5.242, 5.092, 5.093], "PBEsol": [5.187, 5.067, 5.069], "LDA": [5.113, 5.027, 5.031], "HSE06": [5.221, 5.076, 5.076]}, "share_of_Hf_and_Zr_with_eight_bonds_of_those_that_vacancies_allow": {"r²SCAN+rVV10": 0.93, "r²SCAN": 0.93, "PBEsol": 1.0, "LDA": 1.0, "HSE06": 0.93}, "what_explains_them_in_r²SCAN+rVV10": {"volume_per_cation_site_A3": 33.64, "density_g_per_cm3": 6.353, "by_element": {"Ta": {"coordination": 4.5, "bond_A": 1.952, "bader_charge_e": 2.9, "mean_born_charge_e": 5.94, "shift_against_O_pm_per_MV_per_cm": 3.52}, "Zr": {"coordination": 6.6, "bond_A": 2.153, "bader_charge_e": 2.69, "mean_born_charge_e": 5.46, "shift_against_O_pm_per_MV_per_cm": 2.51}, "O": {"coordination": 3.2, "bond_A": 2.141, "bader_charge_e": -1.34, "mean_born_charge_e": -2.73}, "N": {"coordination": 2.8, "bond_A": 2.053, "bader_charge_e": -1.63, "mean_born_charge_e": -3.2, "shift_against_O_pm_per_MV_per_cm": 0.24}}, "largest_shear_stress_that_the_held_shape_leaves_GPa": 0.5, "anions'_mean_tetragonal_shift_along_a_b_c_A": [0.28, 0.0, 0.04], "vacancies'_and_guest_anions'_sites": [{"what": "N", "bonded_sites": ["Ta", "Zr", "Zr", "Zr"], "nearest_dopant_A": 2.1}, {"what": "N", "bonded_sites": ["Ta", "Zr", "Zr", "Zr"], "nearest_dopant_A": 2.1}], "effective_polar_frequency_per_cm": 208, "ions'_part_of_the_permittivity_33": {"linear": 62.4, "between fields of ±1 MV/cm": 63.0}}}, "monoclinic (P2₁/c)": {"mean_static_permittivity": {"r²SCAN+rVV10": 20.4, "r²SCAN": 20.7, "PBEsol": 21.2, "LDA": 20.1, "HSE06": 19.8}, "static_permittivity's_principal_values": {"r²SCAN+rVV10": [16.3, 21.9, 22.9], "r²SCAN": [16.8, 22.2, 23.2], "PBEsol": [17.1, 22.6, 23.9], "LDA": [16.2, 21.3, 22.6], "HSE06": [16.4, 21.1, 22.1]}, "mean_optical_permittivity": {"r²SCAN+rVV10": 5.05, "r²SCAN": 5.01, "PBEsol": 5.48, "LDA": 5.48, "HSE06": 4.66}, "Hill_bulk_and_shear_moduli_GPa": {"r²SCAN+rVV10": [183, 94]}, "gap_eV": {"r²SCAN+rVV10": 3.71, "r²SCAN": 3.75, "PBEsol": 3.27, "LDA": 3.24, "HSE06": 4.77}, "lattice_constants_A": {"r²SCAN+rVV10": [5.299, 5.123, 5.213], "r²SCAN": [5.336, 5.146, 5.205], "PBEsol": [5.298, 5.12, 5.195], "LDA": [5.246, 5.079, 5.165], "HSE06": [5.321, 5.139, 5.184]}, "what_explains_them_in_r²SCAN+rVV10": {"angles_deg": [90.0, 90.0, 99.2], "volume_per_cation_site_A3": 34.91, "density_g_per_cm3": 6.121, "by_element": {"Ta": {"coordination": 6.4, "bond_A": 2.059, "bader_charge_e": 2.94, "mean_born_charge_e": 6.09, "shift_against_O_pm_per_MV_per_cm": 0.68}, "Zr": {"coordination": 6.7, "bond_A": 2.143, "bader_charge_e": 2.68, "mean_born_charge_e": 5.33, "shift_against_O_pm_per_MV_per_cm": 0.58}, "O": {"coordination": 3.4, "bond_A": 2.138, "bader_charge_e": -1.34, "mean_born_charge_e": -2.67}, "N": {"coordination": 3.6, "bond_A": 2.126, "bader_charge_e": -1.65, "mean_born_charge_e": -3.26, "shift_against_O_pm_per_MV_per_cm": 0.04}}, "vacancies'_and_guest_anions'_sites": [{"what": "N", "bonded_sites": ["Ta", "Zr", "Zr", "Zr"], "nearest_dopant_A": 2.2}, {"what": "N", "bonded_sites": ["Ta", "Zr", "Zr", "Zr"], "nearest_dopant_A": 2.2}], "effective_polar_frequency_per_cm": 350, "ions'_part_of_the_permittivity_33": {"linear": 16.7, "between fields of ±1 MV/cm": 16.7}}}}, "changes": {"from": "ZrO2, stress-free", "the polar phase's mean static permittivity": {"r²SCAN+rVV10": 0.8, "r²SCAN": 1.0, "PBEsol": 0.7, "LDA": 0.7, "HSE06": 0.8, "methods_agree_on_the_sign": "yes"}, "the polar phase's e33, in C/m²": {"r²SCAN+rVV10": 0.03, "r²SCAN": -0.02, "PBEsol": 0.06, "LDA": 0.1, "HSE06": -0.02, "methods_agree_on_the_sign": "no"}, "the polar phase's d33 with its plane clamped, in pm/V": {"r²SCAN+rVV10": 0.21, "r²SCAN": 0.03, "PBEsol": 0.27, "LDA": 0.38, "HSE06": 0.03, "methods_agree_on_the_sign": "too close to tell"}, "the tetragonal phase's mean static permittivity": {"r²SCAN+rVV10": 1.9, "r²SCAN": -4.6, "PBEsol": 15.6, "LDA": 4.3, "HSE06": -3.2, "methods_agree_on_the_sign": "no"}, "the monoclinic phase's mean static permittivity": {"r²SCAN+rVV10": 0.6, "r²SCAN": 0.6, "PBEsol": 0.6, "LDA": 0.6, "HSE06": 0.6, "methods_agree_on_the_sign": "yes"}}, "r²SCAN+rVV10_structure_of_the_polar_phase": {"cell_A": [[10.532, 0.0, 0.0], [0.0, 10.099, 0.0], [0.0, 0.0, 10.158]], "fractional_positions": {"Ta": "0.9892 0.9853 0.9973; 0.7609 0.4862 0.7467", "Zr": "0.9845 0.9920 0.5004; 0.0153 0.7610 0.7517; 0.0162 0.7582 0.2529; 0.9839 0.4937 0.9977; 0.9863 0.4934 0.5014; 0.0155 0.2570 0.7492; 0.0149 0.2587 0.2506; 0.7642 0.9930 0.7506; 0.7657 0.9939 0.2486; 0.7349 0.7568 0.9995; 0.7346 0.7590 0.5002; 0.7653 0.4909 0.2509; 0.7346 0.2564 0.0017; 0.7337 0.2625 0.5030; 0.4851 0.9906 0.9974; 0.4847 0.9920 0.5006; 0.5133 0.7564 0.7472; 0.5156 0.7582 0.2505; 0.4834 0.4919 0.0015; 0.4861 0.4902 0.5021; 0.5174 0.2627 0.7497; 0.5156 0.2588 0.2508; 0.2640 0.9902 0.7522; 0.2667 0.9918 0.2513; 0.2316 0.7626 0.9997; 0.2353 0.7588 0.5009; 0.2648 0.4914 0.7503; 0.2655 0.4914 0.2479; 0.2357 0.2562 0.9976; 0.2354 0.2586 0.5001", "O": "0.8638 0.8598 0.8761; 0.8836 0.8581 0.6247; 0.8656 0.8568 0.3727; 0.8913 0.8586 0.1192; 0.9304 0.5900 0.8200; 0.8154 0.5920 0.5794; 0.9316 0.5918 0.3242; 0.8172 0.5915 0.0727; 0.8579 0.3606 0.8693; 0.8854 0.3621 0.6273; 0.8671 0.3561 0.3749; 0.8853 0.3545 0.1215; 0.9342 0.0925 0.8309; 0.8199 0.0953 0.5771; 0.9335 0.0908 0.3207; 0.8187 0.0867 0.0669; 0.6155 0.8869 0.8730; 0.6349 0.8951 0.6245; 0.6164 0.8951 0.3737; 0.6372 0.8918 0.1232; 0.6863 0.6493 0.8139; 0.5639 0.6655 0.5633; 0.6841 0.6594 0.3195; 0.5670 0.6601 0.0673; 0.6191 0.3969 0.8776; 0.6162 0.3942 0.3740; 0.6344 0.3931 0.1255; 0.6815 0.1577 0.8238; 0.5671 0.1599 0.5699; 0.6842 0.1602 0.3191; 0.5674 0.1580 0.0707; 0.3666 0.8530 0.8741; 0.3836 0.8563 0.6252; 0.3668 0.8551 0.3746; 0.3840 0.8564 0.1245; 0.4347 0.5883 0.8180; 0.3171 0.5904 0.5713; 0.4340 0.5889 0.3160; 0.3152 0.5886 0.0671; 0.3663 0.3562 0.8752; 0.3824 0.3541 0.6245; 0.3661 0.3563 0.3744; 0.3843 0.3542 0.1241; 0.4341 0.0888 0.8192; 0.3150 0.0886 0.5657; 0.4338 0.0900 0.3195; 0.3164 0.0888 0.0684; 0.1340 0.8944 0.6238; 0.1167 0.8944 0.3757; 0.1307 0.8968 0.1277; 0.1818 0.6582 0.8207; 0.0668 0.6613 0.5689; 0.1838 0.6599 0.3198; 0.0675 0.6565 0.0746; 0.1127 0.3923 0.8741; 0.1342 0.3950 0.6239; 0.1154 0.3949 0.3736; 0.1343 0.3869 0.1229; 0.1861 0.1648 0.8135; 0.0655 0.1614 0.5691; 0.1830 0.1608 0.3167; 0.0641 0.1476 0.0640", "N": "0.6382 0.4003 0.6298; 0.1107 0.8993 0.8796"}}, "run_times": ["one phase's search with PET-MAD, and its r²SCAN+rVV10 relaxations in our DFT code, 6 runs (96 atoms): 617 to 3,567 s each on 8 vCPUs (AMD EPYC, Intel Xeon).", "r²SCAN+rVV10 relaxations and responses to fields and strains, for 3 phases, in our DFT code (96 atoms): 4,476 s on 16 vCPUs (Intel Xeon).", "the phases relaxed again in r²SCAN, in our DFT code, with steps from PET-MAD (96 atoms): 260 s on 8 vCPUs (Intel Xeon).", "r²SCAN relaxations and responses to fields and strains, for 3 phases, in our DFT code (96 atoms): 2,045 s on 16 vCPUs (Intel Xeon).", "the phases relaxed again in PBEsol, in our DFT code, with steps from PET-MAD (96 atoms): 125 s on 8 vCPUs (AMD EPYC).", "PBEsol relaxations and responses to fields and strains, for 3 phases, in our DFT code (96 atoms): 877 s on 16 vCPUs (AMD EPYC).", "the phases relaxed again in LDA, in our DFT code, with steps from PET-MAD (96 atoms): 189 s on 8 vCPUs (Intel Xeon).", "LDA relaxations and responses to fields and strains, for 3 phases, in our DFT code (96 atoms): 1,076 s on 16 vCPUs (AMD EPYC).", "HSE06 relaxations and responses to fields and strains, for 3 phases, in our DFT code (96 atoms): 23,935 s on 16 vCPUs (Intel Xeon)."]}